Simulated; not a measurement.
{"formula": "ScPdAu4", "space_group": "C2/m", "property": "Bader charges", "method": {"name": "r²SCAN, with Bader's analysis of the density", "program": "our DFT code", "known_error": "In our tests on over 100 crystals, our DFT code's and VASP's mean charges of an element differed by 0.01 e in the median, and by about 0.3 e at most, in perchlorates, where our DFT code's match a calculation with all the electrons."}, "notes": ["Sites are numbered by element in the order of the structure's list, and are given only where an element's atoms differ by 0.05 e or more.", "A Bader charge is not an oxidation state: in a salt it's usually smaller, and in an alloy it also counts how the atoms share the space.", "Our own script averages the atoms' charges, and gives any maximum of the density on a bond between two like atoms of a non-metal or metalloid to those atoms.", "Electrons between the atoms, as in an electride, count as an atom's unless the density has a maximum there.", "The values leave out spin–orbit coupling."], "values": {"mean_charges_e": {"Sc": 1.71, "Pd": -0.16, "Au": -0.39}, "charges_of_unlike_sites_e": {"Au1": -0.47, "Au2": -0.31}, "mean_basin_volumes_Å3": {"Sc": 10.1, "Pd": 16.7, "Au": 19.2}}, "structure": {"cell": {"a": 5.08, "b": 8.713, "c": 5.057, "beta": 112.38}, "sites": [["Sc", "2a", 0, 0, 0], ["Pd", "2d", 0, 0.5, 0.5], ["Au", "4g", 0, 0.3351, 0], ["Au", "4h", 0, 0.1652, 0.5]], "relaxed_in": "r²SCAN", "starting_structure": "a calculated one from the Alexandria database"}, "ground_state": {"method": "r²SCAN", "program": "our DFT code", "energy_above_hull_meV_per_atom": 44, "magnetic_order": "none"}, "run_times": {"this_property": ["Our DFT code, r²SCAN single point with Bader charges (6 atoms, 864 k-points): 33 s on 4 vCPUs (AMD EPYC)."]}}